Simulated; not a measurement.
{"formula": "V2O5", "space_group": "Pmmn", "property": "relaxed structure and ground state", "method": {"name": "BEEF-vdW", "program": "VASP 6.6.1", "in_general": "The crystal is relaxed with density functional theory in VASP, a plane-wave PAW code, using BEEF-vdW, a nonlocal van der Waals functional that was trained on molecules, solids and surfaces, with spin. DFT starts from a learned potential's guess (PET-MAD or PET-OMat) where that lies near the starting structure, and from the starting structure too where the guess goes far. A few collinear magnetic orders are tried wherever a moment survives, and the relaxation keeps the starting symmetry unless such an order lowers it. All this is at 0 K, for perfectly ordered crystals, without zero-point energy, spin–orbit coupling or a Hubbard U. VASP gives the energies, forces and stresses, and our own optimiser moves the atoms and the cell, with the stress corrected for the finite cutoff."}, "values": {"volume_Å3_per_atom": 14.4, "density_g_per_cm3": 3.0, "formation_energy_eV_per_atom": -2.288, "band_gap_eV": 2.05, "least_direct_gap_eV": 2.35, "magnetic_order": "none"}, "structure": {"origin_choice": 2, "cell": {"a": 3.562, "b": 11.612, "c": 4.874}, "sites": [["V", "4e", 0.25, 0.1027, 0.1062], ["O", "2a", 0.25, 0.25, 0.9949], ["O", "4e", 0.25, 0.1082, 0.4304], ["O", "4e", 0.25, 0.5688, 0.9971]], "relaxed_in": "BEEF-vdW", "starting_structure": "a measured one from the Crystallography Open Database", "before_relaxation": {"space_group": "Pmmn", "origin_choice": 2, "cell": {"a": 3.564, "b": 11.512, "c": 4.368}, "sites": [["V", "4e", 0.25, 0.1012, 0.1083], ["O", "2a", 0.25, 0.25, 0.999], ["O", "4e", 0.25, 0.1043, 0.469], ["O", "4e", 0.25, 0.5689, 0.997]]}}, "measured": ["Measured at 292 K: a = 3.564 Å, b = 11.512 Å and c = 4.368 Å (Enjalbert and Galy, Acta Crystallographica C, 1986; COD 2020756). The relaxed volume is 12.5% larger. In the measured cell, the relaxed fractional coordinates put every atom within 0.18 Å of its measured place."], "notes_on_the_results": {"notes": ["Relaxed V₂O₅: space group Pmmn, 14 atoms in the primitive cell, 14.40 Å³ per atom, 3.00 g/cm³", "Neighbours: V has 5 O (1 at 1.58 and 4 at 1.79 to 2.06 Å) [distorted VO₅ square pyramid]. O1 has 2 V at 1.79 Å (145° apart). O2 has 1 V at 1.58 Å. O3 has 3 V (2 at 1.89 and 1 at 2.06 Å). The shortest V–V distance is 3.15 Å.", "The strongest bonds, judged by their lengths, form layers, and the shortest contact between those is O–O at 3.15 Å.", "Formation energy: −2.288 eV per atom, from bcc V (space group Im-3m) and O₂ molecules.", "Magnetism: no moments survive from a start with parallel spins.", "Band gap (BEEF-vdW): 2.05 eV, indirect, from a point near k = (0.38, 0.39, 0.5) to Γ. The least direct gap is 2.35 eV, at a point near k = (0, 0, 0.43). Here k is in the reciprocal axes of the conventional cell."]}, "run_times": {"this_calculation": ["VASP, BEEF-vdW single point (14 atoms, 24 k-points, spin-polarised, light settings): 85 s on 16 vCPUs (AMD EPYC).", "The learned potential PET-OMat, finite-difference Hessian to precondition DFT's relaxation, 2 runs (14 atoms): 9 to 10 s each on 4 vCPUs (AMD EPYC).", "VASP, BEEF-vdW relaxation, 2 runs (14 atoms): 5.7 min (100 k-points, 3 steps) and 9.3 min (24 k-points, 10 steps) on 16 vCPUs (AMD EPYC).", "VASP, BEEF-vdW single point with band energies (14 atoms, 48 k-points, bands at 124 k-points): 7.3 min on 16 vCPUs (AMD EPYC).", "Together these used 6.3 vCPU-hours."]}}